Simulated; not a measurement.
{"formula": "Se", "space_group": "P3_221", "property": "the electronic and static permittivities, Born charges and optical vibrations at Γ", "method": {"name": "the dielectric response, starting from the crystal as relaxed in BLYP", "program": "our DFT code", "run_in": "BLYP", "as_run": ["Our DFT code calculated the response to a field and the vibrations at Γ by perturbation theory in BLYP, for the relaxed crystal."], "by_quantity": ["birefringence: BLYP, of the electrons alone, at long wavelengths; in size", "refractive index: BLYP, of the electrons alone, at long wavelengths"], "in_general": "Perturbation theory gives the electronic permittivity and, except in most magnets, the Born charges. Where it can't take the ground state's functional, another stands in. Harmonic vibrations give the ions' part. Against measurements, r²SCAN's electronic permittivity was typically 5% off (HSE06's 2%), at worst 31% high or 66% low, and the top frequency 3%. Across 120 crystals, r²SCAN's static permittivity was typically 4% off below 20, and 21% above. Our DFT code gives the electrons' response and force constants. A repeat uses VASP. Our own scripts take slopes where runs give only forces or Berry phases, impose symmetry and sum rules, find the modes, and apply Gonze and Lee's formulas."}, "notes": ["Our DFT code calculated the response to a field and the vibrations at Γ by perturbation theory in BLYP, for the relaxed crystal."], "caution": "Some of these results are doubtful; see the notes after them.", "structure": {"cell": {"a": 9.008, "c": 5.066}, "sites": [["Se", "3a", 0.1091, 0, "2/3"]], "relaxed_in": "BLYP", "starting_structure": "a measured one from the Crystallography Open Database"}, "values": {"electronic_permittivity": 2.16, "static_permittivity": 2.2, "refractive_index": 1.47, "birefringence": 0.723, "lowest_optical_vibration_at_Γ_in_cm⁻¹": 6, "highest_vibration_at_Γ_without_the_longitudinal_shift_in_cm⁻¹": 259, "highest_vibration_at_Γ_with_the_longitudinal_shift_in_cm⁻¹": 259}, "notes_on_the_results": {"notes": ["Electronic permittivity ε∞, with the ions held: 1.41 in the plane of a and b and 3.66 along c, with a mean of 2.16. Well below the gap and above the vibrations, the mean gives a refractive index of 1.470, and the birefringence is 0.723, with the higher index for a field along c.", "Born charges in e, as means over directions: Se 0.00 (principal values −0.15, −0.07 and +0.22).", "Static permittivity, with the ions free and the cell held: 1.42 in the plane of a and b and 3.66 along c, with a mean of 2.17.", "Optical vibrations at Γ, without the longitudinal shift, in cm⁻¹: 6, 105* (×2), 218* (×2), 259. Those marked * are infrared-active. With the field that a long polar wave brings, the polar vibrations reach 218 cm⁻¹ at most, so the highest frequency is still the 259 of one that isn't polar.", "The lowest frequency is too near zero to tell whether the crystal would distort, since for such a vibration a real one under 20 cm⁻¹ can't be told from an imaginary one."], "on_the_method": {"caveats": ["The lowest frequency is too near zero to tell whether the crystal would distort, since for such a vibration a real one under 20 cm⁻¹ can't be told from an imaginary one.", "Its layers, chains or molecules are all but unbound in this functional, so its volume probably depends on where the relaxation stopped."]}}, "run_times": {"this_calculation": ["Our DFT code, BLYP DFPT Γ-point phonons, permittivity and Born charges with their ground state (3 atoms, 45 k-points, 800-point k-mesh for the field's response in a reduced basis): 2.3 min on 16 vCPUs (Intel Xeon)."]}}